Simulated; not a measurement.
{"formula": "Cs3KMg2F9", "space_group": "P-3m1", "property": "plasma frequency and Fermi velocity", "method": {"name": "r²SCAN", "program": "The DFT code and BoltzTraP2 26.3.1", "known_error": "In our tests on 28 metals, its plasma frequencies missed the measured ones by 13% in the median and were mostly too high, most of all in the magnets Fe and FeSn, at 1.7 and 2.6 times the measured."}, "notes": ["BoltzTraP2 interpolated the bands from 231 irreducible k-points. The sums over the Fermi surface are at 300 K, without spin–orbit coupling. The plasma frequency is Drude's, unscreened. All electrons are taken to have one mean free path λ, which isn't calculated. Correlations that make electrons heavier are left out.", "These are the figures of the magnetic order that is given, and can change much with that order.", "The remaining notes are on the crystal's structure and ground state.", "r²SCAN can give a metal moments that are too large, or that the real one lacks, and can choose the wrong order."], "caution": "The crystal's structure or ground state is in some doubt; see the notes after the results.", "structure": {"cell": {"a": 6.146, "c": 7.771}, "sites": [["Cs", "1a", 0, 0, 0], ["Cs", "2d", "1/3", "2/3", 0.3412], ["K", "1b", 0, 0, 0.5], ["Mg", "2d", "1/3", "2/3", 0.8634], ["F", "3e", 0.5, 0, 0], ["F", "6i", 0.1865, 0.8135, 0.707]], "relaxed_in": "r²SCAN", "starting_structure": "a calculated one from the Alexandria database"}, "values": {"plasma_frequency_eV": 0.61, "rms_fermi_velocity_1e5_m_per_s": 0.53, "resistivity_times_mean_free_path_1e-16_ohm_m2": 75.7, "lowest_plasma_frequency_eV": 0.46, "highest_plasma_frequency_eV": 0.67, "resistivity_times_mean_free_path_along_best_axis_1e-16_ohm_m2": 64.9, "resistivity_times_mean_free_path_along_worst_axis_1e-16_ohm_m2": 113, "spin_polarisation_of_current_percent": -100}, "ground_state": {"method": "r²SCAN", "program": "dft", "energy_above_hull_meV_per_atom": 51, "magnetic_order": "ferromagnetic", "kind_of_order_is_decided_in_this_method": false}, "notes_on_the_results": {"notes": ["The plasma frequency is 0.67 eV in the ab plane and 0.46 along c, with a root mean square of 0.61.", "The resistivity times λ is 64.9 × 10⁻¹⁶ Ω m² in the ab plane and 113 along c, with a harmonic mean of 75.7.", "The mean plasma frequency is 0.00 eV for the majority spin and 0.61 eV for the minority spin, which add in squares. In these sums the two spins have 0.00 and 0.88 states per eV and atom. With one relaxation time, the current's spin polarisation is 100%, in favour of the minority spin.", "The remaining notes are on the crystal's structure and ground state.", "The magnetic order is undecided, since a rougher run with opposed spins, which are slight within the atomic spheres, ended near or below parallel spins and wasn't followed up.", "The ground state's Fermi level lies about 0.1 eV below a gap of about 7.9 eV, with 1 hole between them for every 15 atoms. The crystal's carriers and moments are those of holes in its anions' p bands. A functional without exact exchange spreads such holes too far, and so can a hybrid on the same symmetric structure. A real crystal would probably trap them, on single anions or in bonds between two, and not be a magnetic metal."]}, "run_times": {"this_property": ["r²SCAN single point with band energies, 5 runs (15 atoms, 448 k-points, spin-polarised): from 16 s (bands at 38 k-points) to 47 s (bands at 320 k-points) on 16 vCPUs (Intel Xeon), summing to 3.0 min.", "BoltzTraP2, band interpolation and Boltzmann transport, 3 runs (15 atoms): from 5 s (18 bands, 38 irreducible k-points) to 8 s (18 bands, 231 irreducible k-points) on 4 vCPUs (Intel Xeon), summing to 20 s.", "Together these used 49 vCPU-minutes."]}}